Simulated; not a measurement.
{"formula": "Hf3N4", "space_group": "I-43d", "property": "point defect", "of": {"defect": "Ce on Hf's site"}, "method": {"name": "HSE06 supercell at one k-point, with the atoms held where r²SCAN left them after a search in PBEsol, and corrected for its size", "program": "VASP 6.6.1, with our DFT code for the band gap and the permittivities, and pydefect 0.10.1 for the correction", "known_error": "Levels of a 4f shell weren't checked against measurement, but in r²SCAN Eu's lay 1.1 and 2.9 eV nearer the valence band, in two crystals, than an empirical model of spectra puts them."}, "notes": ["Where Ce has a partly filled d or f shell, its levels are less sure, since its structures and spins are r²SCAN's, and a hybrid too can misplace such a shell. Spin–orbit coupling is left out, though it is strong in the f shell of Ce.", "An electron that might trap itself beside it wasn't sought. Only the nearest neighbours are listed, so longer bonds may be left out.", "The remaining notes are on the crystal's structure and ground state.", "The measured crystal that matches it was made under high pressure, and may be only metastable at normal pressure.", "A real form can lie above another if it is made at high pressure or temperature. DFT can also misrank two forms, as r²SCAN puts rutile above anatase, and hcp Co above bcc.", "The gap in r²SCAN is typically 20 to 30% too narrow, by our tests.", "With spin–orbit coupling a gap in r²SCAN is usually too narrow, so it needn't be nearer the real one than the gap without."], "caution": "Some of these results are doubtful; see the notes after them.", "values": {"host_band_gap_eV": 1.95, "stable_charges": [0, -1], "transition_levels": [{"charges": "0/-1", "above_valence_band_eV": 1.9, "below_conduction_band_eV": 0.05}]}, "structure": {"cell": {"a": 6.708}, "sites": [["Hf", "12a", 0.375, 0, 0.25], ["N", "16c", 0.0649, 0.0649, 0.0649]], "relaxed_in": "r²SCAN", "starting_structure": "a measured one from the Crystallography Open Database"}, "ground_state": {"method": "r²SCAN", "program": "our DFT code", "energy_above_hull_meV_per_atom": 87, "magnetic_order": "none"}, "notes_on_the_results": {"notes": ["Charges from +2 to −2 were calculated, in a supercell of 56 atoms whose images lie 9.5 Å apart. There, at one mean-value k-point, away from Γ, VASP relaxed 16 defect structures with PBEsol, and then, with r²SCAN, the best at each charge that the defect held. A relaxation stops, often at its first step in the second functional, once it is predicted to gain under 4 meV more in the first or 8 meV in the second, and that gain is counted. One that runs out of steps may have up to 50 meV left. The size correction (after Kumagai and Oba) uses a static permittivity of 41.", "VASP then ran HSE06 on two of the defect's structures and on the perfect cell, with the atoms held. Those are the states that were stable in r²SCAN or might become so, and the hybrid hasn't tested any other charge. The valence-band top is the perfect cell's highest level, moved by r²SCAN's step from its k-point to the true top, and the gap of 1.9 eV is HSE06's by our DFT code. These values leave out spin–orbit coupling, which narrows the ground state's gap by 0.11 eV.", "As the Fermi level rises through the gap, the defect's charge goes from 0 to −1. (0/−1) lies 1.90 eV above the valence-band top and 0.05 eV below the conduction-band bottom. No positive state was found to be stable in the gap.", "Counting from the valence-band top, the study from r²SCAN's energies, in the same gap, has no level in the gap.", "At a charge of 0, it has 8 N at 2.29 to 2.50 Å, where Hf had 8 N at 2.19 to 2.46 Å. At a charge of −1, with one unpaired electron and 83% of the atoms' spin on one Ce, it has 8 N at 2.35 to 2.52 Å, where Hf had 8 N at 2.19 to 2.46 Å.", "The level (0/−1) lies so near the conduction-band bottom that the charge −1 may not be stable.", "The remaining notes are on the crystal's structure and ground state.", "The crystal lies 87 meV per atom above another structure of this formula, one from OQMD in space group C2/m."]}, "run_times": {"this_property": ["Our DFT code, HSE06 single point with band energies (14 atoms, 5×5×5 k-mesh, bands at 1 k-point): 54 s on 16 vCPUs (AMD EPYC).", "Our DFT code, r²SCAN single point with band energies (14 atoms, 5×5×5 k-mesh, bands at 4 k-points): 10 s on 4 vCPUs (AMD EPYC).", "Our DFT code, r²SCAN DFPT Γ-point phonons, permittivity and Born charges with their ground state (14 atoms, 6×6×6 k-mesh, further k-points of its own for the field's response): 65 s on 16 vCPUs (AMD EPYC).", "pydefect, finite-size charge corrections, 19 runs: 2 to 3 s each on 4 vCPUs (AMD EPYC), summing to 46 s.", "Its runs, timed or not, include those on the perfect crystal, and the semilocal search for the defect's structures."]}}